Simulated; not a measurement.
{"formula": "SrNiF4", "space_group": "I4/mcm", "property": "effective masses", "method": {"name": "r²SCAN+U without spin–orbit coupling or phonons, as the bare bands' conductivity masses, averaged over each edge's carriers at 300 K", "program": "The DFT code and BoltzTraP2 26.3.1"}, "notes": ["A carrier's mass is the harmonic mean over directions.", "The distance to the next band is the least at one k-point, among the states within 0.1 eV of the edge.", "A density-of-states mass is that of one band with both spins which would hold as many carriers.", "The moments are held in their order, which a real crystal may have lost at 300 K. Another order, even of nearly the same energy, can halve or double a heavy mass.", "These masses can depend strongly on the U, and with the same U two codes differed by a quarter in one of our tests. Real carriers in such a crystal may hop as small polarons, which are left out.", "Coordinates of k are in the reciprocal axes of the conventional cell.", "The remaining notes are on the crystal's structure and ground state.", "In our tests on five chlorides and bromides, the gap in r²SCAN with a U was up to 1.5 eV too narrow. We have tested no fluoride, whose gap may be several eV too narrow.", "r²SCAN+U can choose the wrong magnetic order, or give one to a crystal that really has none."], "caution": "Some of these results are doubtful; see the notes after them.", "structure": {"cell": {"a": 5.582, "c": 10.832}, "sites": [["Sr", "4a", 0, 0, 0.25], ["Ni", "4d", 0, 0.5, 0], ["F", "16l", 0.1818, 0.6818, 0.1213]], "relaxed_in": "r²SCAN+U (U = 2.4 eV on Ni)", "starting_structure": "a calculated one from the Alexandria database"}, "values": {"electron_mass_mₑ": 5.0, "electron_masses_by_direction_mₑ": {"in the ab plane": 4.1, "along c": 8.6}, "electron_density_of_states_mass_mₑ": 2.4, "effective_density_of_conduction_states_at_300_K_per_cm3": 9.5e+19, "conduction_bottom_at": "Γ", "distance_to_the_next_conduction_band_of_its_spin_eV": 0.13, "distance_to_the_conduction_bottom_of_the_other_spin_eV": 1.76, "hole_mass_mₑ": 4.3, "hole_masses_by_direction_mₑ": {"in the ab plane": 10, "along c": 2.0}, "hole_density_of_states_mass_mₑ": 6.4, "effective_density_of_valence_states_at_300_K_per_cm3": 4.1e+20, "valence_top_at": "zone-boundary point k = (0.5, 0.5, 0)", "distance_to_the_next_valence_band_of_its_spin_eV": 0.0, "distance_to_the_valence_top_of_the_other_spin_eV": 0.31}, "ground_state": {"method": "r²SCAN+U", "program": "dft", "energy_above_hull_meV_per_atom": 107, "magnetic_order": "ferromagnetic", "kind_of_order_is_decided_in_this_method": false}, "notes_on_the_results": {"notes": ["The remaining notes are on the crystal's structure and ground state.", "Another structure of this formula, one from the Materials Project in space group Cmc2_1, lies 93 meV per atom below the crystal.", "The magnetic order is undecided, since the lowest states are too close to rank with confidence.", "The gap depends on the order: in r²SCAN+U and on the same k-points, another state, with opposed spins and no net moment, has a gap that is 0.16 eV wider."], "on_the_method": {"known_error": "We have no test on magnets or on bands as narrow as its electrons' and holes', whose masses depend strongly on the functional and the U, and whose real carriers often hop as small polarons."}}, "run_times": {"this_property": ["r²SCAN+U single point with band energies, 5 runs (12 atoms, 256 k-points, spin-polarised): from 17 s (bands at 46 k-points) to 56 s (bands at 320 k-points) on 16 vCPUs (Intel Xeon), summing to 3.0 min.", "BoltzTraP2, band interpolation and Boltzmann transport (12 atoms, 6 bands, 388 irreducible k-points): 9 s on 4 vCPUs (AMD EPYC).", "Together these used 49 vCPU-minutes."]}}